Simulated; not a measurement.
{"step": "TiF* → Ti* + F*", "face": "Ti₅Si₃(0001)", "about": "Part of a network of reactions for the thermal atomic layer deposition of Ti5Si3 on itself. The slab was cut from the crystal at rev-vdW-DF2's lattice (a = 7.444, c = 5.105 Å), and is 7.7 Å thick, with its lowest 53% of atoms held and Si and Ti outermost. In rev-vdW-DF2 it had the lowest surface energy of 13 endings of 3 low-index faces that aren't polar, each in its smallest cell, at chemical potentials midway between those of the film's equilibria with its two neighbouring solids. It's a magnet in rev-vdW-DF2, with up to 0.3 μB on an atom, and the learned potentials that proposed its structures take no spin. In rev-vdW-DF2's tests of this slab with Cl, CO and an adatom, a finer k-mesh than the energies' moved an energy of adsorption by up to 0.005 eV (0.2%), and more held layers by 0.08 eV (3.8%), where the percentages are of those energies' mean size. The moments lie in the slab's held underside, and the calculated crystal has none. They vary by a few μB a cell with the method and the k-mesh, at little cost in energy. r²SCAN+rVV10 would make the clean slab a stronger magnet, and 10 meV an atom lower than without spin, but that state isn't used.", "method": "Plane-wave PAW DFT in our DFT code. rev-vdW-DF2 made the structures and vibrations, from starts that learned potentials proposed, and r²SCAN+rVV10, optB88-vdW and RPBE are single points on those structures. optB88-vdW is close kin to rev-vdW-DF2, so their agreement shows little, and RPBE has no dispersion, so it binds large fragments too weakly. A star marks what is adsorbed. Each fragment is alone in its cell on a clean face, where a film that grows is crowded and rough. Energies are electronic, with no zero-point energy unless they say so. The slab is Ti54Si36, with its lowest 48 atoms held, in a cell of 1.44 nm² by 22.5 Å, with a dipole correction. Its k-mesh is 2×2 shifted for structures and 3×3 shifted for energies, which are extrapolated from a Gaussian smearing of 0.2 eV. Each energy had a search for lower electronic states. rev-vdW-DF2's also tested for a magnet, and the other methods have spin only where it found one. Wavenumbers are with the slab held still, so by the reduced mass the stretch of a bond to one of its atoms is too low, by up to about half where that atom is much the lighter. Reactants and products are each at their lowest found, and apart, from runs that aren't among those timed here. Atoms count as bonded within 1.22 times the sum of their covalent radii plus 0.1 Å, and hollows of different stacking aren't told apart.", "search": "The learned potential PET-MAD began 18 scans and 40 guesses with the bonds half made, and refined the lowest, which it also tried at 24 other places. Another learned potential climbed from 32 copies of the lowest tops. DFT tried 1 of the lowest paths, and a lower one may exist. Moves between sites and conformers are taken to be faster than the step. One calculator jumped between all these structures, which is the likely cause of any warning on its trajectory's energy.", "known_errors": ["Against 15 barriers of small molecules on Ru, Rh, Ir and NiAl, derived from measurements (three are those of functionals that match molecular beams, one of them RPBE), the mean absolute error was 0.41 eV (46% of the mean size) in rev-vdW-DF2, 0.50 (55%) in r²SCAN+rVV10, 0.35 (39%) in optB88-vdW and 0.16 (18%) in RPBE. On average rev-vdW-DF2 put the 7 from the gas 0.56 eV (77%) too low, the 5 splittings on the surface 0.29 eV (31%) too low and the 3 recombinations 0.28 eV (22%) too high. In rev-vdW-DF2, 29 differences between them of over 0.2 eV (0.87 on average) were 58% off, and 86% had the right sign. So rev-vdW-DF2 missed our pass mark (0.2 eV and 25%, with differences under 50% off and 85% right in sign). RPBE met it. Trends between faces are barely tested. No measured case had a halogen, a precursor or a large ligand, or was on Mo or a silicide.", "In all 26 whole reactions that were checked against tabulated enthalpies (of metal halides, carbonyls and RuO₄), all four methods put the way from the gaseous precursor to the film too far uphill, by a mean 1.6 to 1.9 eV a molecule (47% to 57% of the mean size). Their spread doesn't show this error, and how it's shared among the steps is unknown.", "A random 162 steps were searched again on PET-MAD alone, about three times as hard and from another seed. In rev-vdW-DF2 its top was over 0.1 eV lower (about 14% of a typical barrier) in 24, and that much higher in 11. Only 10 of the lower ones were converged saddles that lead to the products, and those were at most 0.5 eV lower.", "As a test of the program alone, VASP made r²SCAN+rVV10 single points on the same structures for 1099 steps of smaller fragments without spin. Its barriers differed from our DFT code's by a mean 0.004 eV (0.6% of their mean size), and by at most 0.03."], "outcome": "The top is a saddle that was converged on DFT's forces, with a negative curvature along its mode. DFT relaxations from its two sides gave the structures before and after it. Those could stop at 0.05 eV/Å, so either may be a shelf and no true minimum.", "top_above_the_reactants_eV": {"rev-vdW-DF2": 0.72, "r²SCAN+rVV10": 0.8, "optB88-vdW": 0.73, "RPBE": 0.7, "range": "0.10 eV, 14% of their mean size (0.08 eV without RPBE)"}, "reaction_energy_eV": {"rev-vdW-DF2": -0.3, "r²SCAN+rVV10": -0.3, "optB88-vdW": -0.29, "RPBE": -0.15, "range": "0.15 eV, 58% of their mean size (0.01 eV without RPBE)", "signs": "agree"}, "rates": {"about": "By transition-state theory, at kT/h over the highest in free energy of the top and the two sides, with no tunnelling, diffusion or count of equivalent paths. Where two fragments meet, a constant is per site, and is to be multiplied by both coverages. The adsorbate's atoms vibrate harmonically on a rigid slab, with imaginary modes and those under 50 cm⁻¹ raised to that, which understates the entropy of what is loosely bound.", "°C": [200, 300, 400], "forward": {"rev-vdW-DF2_zero_point_change_to_the_top_eV": -0.01, "rev-vdW-DF2_prefactor_over_the_top_at_300_°C_per_s": "5.4e+12", "log10_rate_constant_per_s": {"rev-vdW-DF2": [5.1, 6.5, 7.4], "r²SCAN+rVV10": [4.3, 5.8, 6.9], "optB88-vdW": [5.1, 6.4, 7.4], "RPBE": [5.4, 6.7, 7.6], "range": [1.1, 0.9, 0.7], "range_without_RPBE": [0.8, 0.7, 0.5]}}, "backward": {"rev-vdW-DF2_zero_point_change_to_the_top_eV": -0.02, "rev-vdW-DF2_prefactor_over_the_top_at_300_°C_per_s": "9.3e+12", "log10_rate_constant_per_s": {"rev-vdW-DF2": [2.2, 4.1, 5.5], "r²SCAN+rVV10": [1.4, 3.4, 4.9], "optB88-vdW": [2.3, 4.2, 5.5], "RPBE": [4.1, 5.7, 6.8], "range": [2.7, 2.3, 1.9], "range_without_RPBE": [0.9, 0.8, 0.6]}}}, "in_rev-vdW-DF2": {"apart": {"TiF*": "Ti to 3 Si and 4 Ti; F to 1 Ti", "Ti*": "Ti to 3 Si and 4 Ti", "F*": "F to 3 Ti"}, "along_the_path": {"before": {"eV_against_the_top_on_the_structures_mesh": -0.71, "parting_Ti1–F2_Å": 2.01, "bonded": "Ti to 3 Si and 4 Ti; F to 1 Ti"}, "top": {"eV_against_the_top_on_the_structures_mesh": 0.0, "parting_Ti1–F2_Å": 3.45, "bonded": "Ti to 3 Si and 4 Ti; F to 1 Ti"}, "after": {"eV_against_the_top_on_the_structures_mesh": -1.0, "parting_Ti1–F2_Å": 4.3, "bonded": "Ti to 3 Si and 4 Ti; F to 3 Ti"}}, "at_the_top": {"bonds_to_the_slab_Å": {"Ti1–Ti(s)": [2.48, 3.02, 3.16, 3.18], "Ti1–Si(s)": [2.57, 2.57, 2.58], "F2–Ti(s)": [1.84]}, "bader_charge_e": 0.18, "bader_charges_e": {"Ti1": 0.9, "F2": -0.71}, "work_function_eV": {"clean": 4.54, "with_it": 4.29}, "d_band_centre_of_the_bonded_atoms_when_clean_eV": 1.02, "moment_of_the_cell_μB": {"clean": 2.07, "with_it": 3.48}, "largest_move_of_a_slab_atom_Å": 0.29, "wavenumbers_cm-1": "98i 118 172 175 231 503", "structure_Å": "Ti1 0.00 0.00 1.20; F2 -2.30 2.51 1.78; Ti(s) 0.01 -0.06 -1.28; Ti(s) -2.15 1.82 0.08; Ti(s) 2.69 0.89 -0.21; Ti(s) -0.51 -2.80 -0.21; Si(s) -2.14 -0.86 0.06; Si(s) 0.40 2.22 -0.05; Si(s) 1.79 -1.48 0.09"}}, "doubts": ["Some of these results are doubtful; see the notes after them."], "notes_on_the_results": {"doubts": ["TiF* has no spin in r²SCAN+rVV10, which would make the slab a stronger magnet. Its energy includes rev-vdW-DF2's change with spin less the clean slab's, of -0.07 eV.", "Ti* has no spin in r²SCAN+rVV10, which would make the slab a stronger magnet. Its energy includes rev-vdW-DF2's change with spin less the clean slab's, of -0.09 eV.", "F* has no spin in r²SCAN+rVV10, which would make the slab a stronger magnet. Its energy includes rev-vdW-DF2's change with spin less the clean slab's, of -0.04 eV.", "F* had the program's warning on its electronic state: changed order, unconfirmed state.", "The top has no spin in r²SCAN+rVV10, which would make the slab a stronger magnet. Its energy includes rev-vdW-DF2's change with spin less the clean slab's, of -0.03 eV."]}, "run_times": ["a search for a fragment's poses with the learned potential PET-MAD (92 atoms): 161 s on 16 vCPUs (AMD EPYC).", "a search for a step's saddles with the learned potential PET-MAD (92 atoms): 983 s on 16 vCPUs (Intel Xeon).", "rev-vdW-DF2 search for a saddle and its ends in our DFT code, with the learned potential PET-MAD choosing the steps (92 atoms): 1,797 s on 16 vCPUs (Intel Xeon).", "rev-vdW-DF2 relaxation of a slab in our DFT code (90 atoms): 360 s on 16 vCPUs (AMD EPYC).", "rev-vdW-DF2 single point on a slab in our DFT code, with a search for lower electronic states, 5 runs (90 to 92 atoms): 154 to 2,974 s each on 16 vCPUs (AMD EPYC, Intel Xeon).", "r²SCAN+rVV10 single point on a slab in our DFT code, with a search for lower electronic states, 2 runs (90 to 92 atoms): 187 to 379 s each on 16 vCPUs (AMD EPYC, Intel Xeon).", "optB88-vdW single point on a slab in our DFT code, with a search for lower electronic states, 2 runs (90 to 92 atoms): 1,520 to 1,603 s each on 16 vCPUs (Intel Xeon).", "RPBE single point on a slab in our DFT code, with a search for lower electronic states, 2 runs (90 to 92 atoms): 787 to 799 s each on 16 vCPUs (AMD EPYC, Intel Xeon).", "searches for saddles and their ends with a learned potential, and not DFT (92 atoms): 29 s on one shared H100.", "rev-vdW-DF2 force constants of an adsorbate by finite differences in our DFT code (92 atoms): 930 s on 16 vCPUs (Intel Xeon)."]}